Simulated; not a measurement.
{"formula": "VFeZn", "space_group": "I4mm", "property": "magnetocrystalline anisotropy and orbital moments", "method": {"name": "r²SCAN with spin–orbit coupling, in the projected form, by second variation, summed by tetrahedra", "program": "dft", "known_error": "On 20 ferromagnetic metals in our tests, given their measured structures and orders, it had the measured easy direction for 16 and the anisotropy constant within a factor of two for 10, but another order can reverse its sign. r²SCAN has no unique form for spins that can tilt. On 60 random magnets with small cells, in the DFT code but with smearing, older PAW data and coarser k-meshes, the spin–orbit part in its multicollinear form, which we trust less, differed from the projected form's by a median of 21%, and had the other sign for 6. In the projected form, second variation came within 10% of self-consistent runs for 56 of the 58 of those that had both."}, "notes": ["The anisotropy is for 0 K, and includes the dipolar energy. We haven't tested the orbital moments against measurements.", "The remaining notes are on the crystal's structure and ground state.", "r²SCAN puts the magnetic metals Cr, Fe and Co too low in energy beside many of their compounds, so one that has been made can seem unstable, most of all where that element is among its competing phases.", "r²SCAN can give a metal moments that are too large, or that the real one lacks, and can choose the wrong order.", "r²SCAN's large moments on V made several metals' volumes over 5% too large in our tests."], "caution": "The crystal's structure or ground state is in some doubt; see the notes after the results.", "values": {"anisotropy_constant_MJ_per_m3": 0.24, "anisotropy_energy_meV_per_magnetic_atom": 0.029, "easy_axis": "c", "direction_is_clear_of_the_k_point_error": true, "spin_magnetisation_T": 0.1, "orbital_moments_μB": {"spins along c": {"V": -0.026, "Fe": 0.054}, "spins along a": {"V": -0.028, "Fe": 0.054}}}, "structure": {"cell": {"a": 3.09, "c": 8.268}, "sites": [["V", "2a", 0, 0, 0], ["Fe", "2a", 0, 0, 0.351], ["Zn", "2a", 0, 0, 0.6804]], "relaxed_in": "r²SCAN", "starting_structure": "a calculated one from the Alexandria database"}, "ground_state": {"method": "r²SCAN", "program": "dft", "energy_above_hull_meV_per_atom": 83, "magnetic_order": "ferrimagnetic", "kind_of_order_is_decided_in_this_method": false}, "notes_on_the_results": {"notes": ["In the calculated order, spins are opposed in all of the Fe–V pairs at 2.51 Å and in all at 2.90 Å. The real crystal's pattern can be another.", "Spin–orbit coupling is added to the collinear state by second variation. In r²SCAN the spin moments within atomic spheres are V −1.76, Fe 2.55, Zn −0.04 μB. The magnetic atoms are taken to be those of V and Fe.", "The easy axis is c. Spins at right angles to it, along a, cost 0.0291 meV per magnetic atom more, so K = 0.236 MJ/m³, to within about 0.066 from the k-points and how they are summed.", "In meV per magnetic atom, the energy along a less that along c is made of +0.048 from spin–orbit coupling in second variation with smearing, +0.002 from removing the smearing and −0.020 from the dipolar fields between the atoms (without a sample's shape). Half the change in each element's spin–orbit energy is V −0.002, Fe +0.044, Zn +0.005. That splits what two elements cause together equally between them, and would add up to the first part if second order were exact.", "Orbital moments are means over a site's atoms, projected on orthogonalised (Löwdin) atomic orbitals, in second variation, and positive where parallel to the atom's spin.", "The anisotropy field 2|K|/M would be 5.8 T and the hardness 5.33, but no field, magnetic hardness or energy product is given as a value where μ₀M is under 0.2 T.", "The dipolar part is summed over the spin density of the run without spin–orbit coupling. It leaves out each atom's field on itself, taking an atom to be all the points that lie nearest to it. With touching spheres as the atoms, it would be −0.019 meV per magnetic atom, in place of −0.020.", "In its projected form, r²SCAN sees the spin density only along the direction that is being tested, so a tilt of the spins away from that direction has no exchange field.", "The finest k-mesh has 23,328 points. The directions' energies are summed on it by tetrahedra, which have no smearing but converge more slowly with the k-mesh. The density, the spin and orbital moments and the elements' shares have a Gaussian smearing of 0.1 eV. The PAW data and the cutoff, of 561 eV, are the defaults of the DFT code.", "The remaining notes are on the crystal's structure and ground state.", "The magnetic order is undecided, since the lowest states are too close to rank with confidence."]}, "run_times": {"this_property": ["r²SCAN single point (3 atoms, 864 k-points, spin-polarised): 12 s on 4 vCPUs (Intel Xeon).", "NumPy and SciPy, dipolar sum over the spin density: 2 s on 4 vCPUs (Intel Xeon).", "r²SCAN single point with force-theorem magnetic anisotropy, continued from the converged state, 2 runs (3 atoms, 864 k-points, spin-polarised): 68 s (6,912-point k-mesh for the non-self-consistent bands) and 2.1 min (23,328-point k-mesh for the non-self-consistent bands) on 4 vCPUs (Intel Xeon).", "Together these used 14 vCPU-minutes."]}}